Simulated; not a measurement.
{"formula": "ZrCu2Cd", "space_group": "Fm-3m", "property": "orbital make-up of the electronic states", "method": {"name": "r²SCAN, with Löwdin's projections of the states", "program": "our DFT code", "known_error": "In our tests on 61 crystals, our DFT code and VASP agreed within 0.05 eV on a centre and 1 point on a share nine times in ten, but another choice of orbitals often changes a share by 10 to 60% of itself, and typically moves a centre by 0.1 eV, or by 0.3 for an early metal's d and 0.7 for a metal's p."}, "notes": ["Our DFT code projects the states on free atoms' orbitals, made orthogonal by Löwdin's method, and our own script averages over energy, so counts and shares are approximate.", "A shell's centre is the mean energy of the middle 80% of its filled states, over all its element's atoms, and its marks are the means around their 10% and 90% points. Its count includes its share of the bonds, so a formally empty shell has one too.", "In our tests against measurement (in arXiv:1505.05245 and arXiv:2007.11150), r²SCAN put the d states of Zn and Cd 1.6 to 3.2 eV too high.", "Energies are from the Fermi level, and states are counted down to −12 eV, or −17 for Zr 4d and Cd 4d. A shell may have gaps between its marks, so its centre is a mean and needn't be a level. Weight in a distant band can pull a mark far out, and the centre too.", "Densities of states are of both spins, and are converged to about 5%, except beside narrow peaks and in dips. Those at the Fermi level are averaged over about 0.1 eV, so beside a steep edge they take in its tail.", "The rest of the states lies in shells that aren't named, such as most elements' outer s, or in no orbital, as between the atoms. Most metals' empty p shells aren't projected on, so their neighbours' counts and shares take in part of that weight."], "values": {"filled_shells": {"Zr 4d": {"electrons_per_atom": 3.6, "centre_eV": -2.05, "lower_mark_eV": -4.9, "upper_mark_eV": -0.3}, "Cu 3d": {"electrons_per_atom": 9.7, "centre_eV": -3.19, "lower_mark_eV": -3.9, "upper_mark_eV": -2.5}, "Cd 4d": {"electrons_per_atom": 9.9, "centre_eV": -8.91, "lower_mark_eV": -9.0, "upper_mark_eV": -8.7}}, "states_at_the_fermi_level_per_eV_per_atom": 0.33, "mean_states_per_eV_per_atom_in_ranges_from_the_fermi_level": {"−1.5 to 0 eV": 0.56, "−0.3 to 0 eV": 0.46, "0 to 0.3 eV": 0.26, "0 to 1.5 eV": 0.32}, "shares_at_the_fermi_level_percent": {"Zr 4d": 61, "Cu 3d": 13, "Cd 4d": 1, "the rest": 25}, "states_at_the_fermi_level_per_eV_per_atom_of_its_element": {"Zr 4d": 0.82, "Cu 3d": 0.088, "Cd 4d": 0.013}}, "structure": {"cell": {"a": 6.351}, "sites": [["Zr", "4a", 0, 0, 0], ["Cu", "8c", 0.25, 0.25, 0.25], ["Cd", "4b", 0.5, 0.5, 0.5]], "relaxed_in": "r²SCAN", "starting_structure": "a calculated one from the Materials Project"}, "ground_state": {"method": "r²SCAN", "program": "our DFT code", "energy_above_hull_meV_per_atom": 2, "magnetic_order": "none"}, "notes_on_the_results": {"notes": ["Within 1.5 eV of the Fermi level the density of states, per eV and atom and averaged over about 0.1 eV, is highest (0.82) at −0.55 eV. It stays above half of that from −2.08 to −0.08 eV. Within 1.5 eV of the Fermi level it is lowest (0.21) at +0.40 eV."]}, "run_times": {"this_property": ["Our DFT code, r²SCAN single point with density of states (4 atoms, 10×10×10 k-mesh, 18×18×18 k-mesh for the density of states): 11 s on 4 vCPUs (AMD EPYC)."]}}